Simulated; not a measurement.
{"formula": "NH4ReO4", "space_group": "I4_1/a", "property": "effective masses", "method": {"name": "r²SCAN+rVV10 without spin–orbit coupling or phonons, as the bare bands' conductivity masses, averaged over each edge's carriers at 300 K", "program": "The DFT code and BoltzTraP2 26.3.1"}, "notes": ["A carrier's mass is the harmonic mean over directions.", "The distance to the next band is the least at one k-point, among the states within 0.1 eV of the edge.", "Spin–orbit coupling on its heavy atoms can change the masses markedly.", "The remaining notes are on the crystal's structure and ground state.", "In a crystal of molecules, the gap in r²SCAN+rVV10 was typically 35 to 45% narrower than by G₀W₀ in our tests."], "structure": {"origin_choice": 2, "cell": {"a": 5.965, "c": 12.152}, "sites": [["N", "4a", 0, 0.25, 0.125], ["H", "16f", 0.0478, 0.1192, 0.1747], ["Re", "4b", 0, 0.25, 0.625], ["O", "16f", 0.1293, 0.4501, 0.7062]], "relaxed_in": "r²SCAN+rVV10", "starting_structure": "a measured one, of the deuterated compound, from the Crystallography Open Database"}, "values": {"electron_mass_mₑ": 3.3, "electron_masses_by_direction_mₑ": {"in the ab plane": 2.5, "along c": 8.9}, "electron_density_of_states_mass_mₑ": 3.7, "effective_density_of_conduction_states_at_300_K_per_cm3": 1.8e+20, "conduction_bottom_at": "Γ", "distance_to_the_next_conduction_band_eV": 0.07, "hole_mass_mₑ": 11, "hole_masses_by_direction_mₑ": {"in the ab plane": 9.8, "along c": 13}, "hole_density_of_states_mass_mₑ": 20, "effective_density_of_valence_states_at_300_K_per_cm3": 2.2e+21, "valence_top_at": "Γ", "distance_to_the_next_valence_band_eV": 0.0}, "ground_state": {"method": "r²SCAN+rVV10", "program": "dft", "energy_above_hull_meV_per_atom": 0, "magnetic_order": "none"}, "notes_on_the_results": {"notes": ["Two bands meet at the valence top, to within 5 meV."], "on_the_method": {"known_error": "We have no test on crystals of molecules or on bands as narrow as its electrons' and holes', whose masses depend strongly on the functional, and whose real carriers often hop as small polarons."}}, "run_times": {"this_property": ["r²SCAN+rVV10 single point with band energies, 5 runs (20 atoms, 4×4×4 k-mesh): from 10 s (bands at 39 k-points) to 16 s (bands at 320 k-points) on 16 vCPUs (Intel Xeon), summing to 60 s.", "r²SCAN+rVV10 single point with band energies (20 atoms, 4×4×4 k-mesh, bands at 1 k-point): 12 s on 4 vCPUs (Intel Xeon).", "BoltzTraP2, band interpolation and Boltzmann transport (20 atoms, 10 bands, 402 irreducible k-points): 8 s on 4 vCPUs (Intel Xeon).", "Together these used 17 vCPU-minutes."]}}